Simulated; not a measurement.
{"formula": "RbPuGeSe4", "space_group": "P-1", "property": "Bader charges", "method": {"name": "r²SCAN+rVV10, with Bader's analysis of the density", "program": "our DFT code", "known_error": "In our tests on over 100 crystals, our DFT code's and VASP's mean charges of an element differed by 0.01 e in the median, and by about 0.3 e at most, in perchlorates, where our DFT code's match a calculation with all the electrons."}, "notes": ["A Bader charge is not an oxidation state: in a salt it's usually smaller, and in an alloy it also counts how the atoms share the space.", "Our own script averages the atoms' charges, and gives any maximum of the density on a bond between two like atoms of a non-metal or metalloid to those atoms.", "The values leave out spin–orbit coupling.", "The remaining notes are on the crystal's structure and ground state.", "A partly filled 5f shell has several states in r²SCAN, and a calculation can end in one that is up to 0.1 eV per atom above the lowest, with another gap and another ranking of the magnetic orders. An order of the 5f electrons can distort a crystal far more here than it really does: in our tests it strained a cubic one by 3.5%.", "r²SCAN puts the filled 5f levels of plutonium too high and the empty ones too low, so the real gap may be much wider than r²SCAN's.", "With spin–orbit coupling a gap in r²SCAN+rVV10 is usually too narrow, so it needn't be nearer the real one than the gap without.", "r²SCAN+rVV10 can choose the wrong magnetic order, or give one to a crystal that really has none."], "caution": "The crystal's structure or ground state is in some doubt; see the notes after the results.", "structure": {"cell": {"a": 6.836, "b": 7.003, "c": 9.225, "alpha": 89.23, "beta": 71.4, "gamma": 84.14}, "sites": [["Rb", "2i", 0.2502, 0.2467, 0.4419], ["Pu", "2i", 0.2363, 0.2067, 0.9473], ["Ge", "2i", 0.2181, 0.7485, 0.177], ["Se", "2i", 0.004, 0.5004, 0.2024], ["Se", "2i", 0.0283, 0.9793, 0.7729], ["Se", "2i", 0.423, 0.7304, 0.3366], ["Se", "2i", 0.4259, 0.7742, 0.9198]], "relaxed_in": "r²SCAN+rVV10", "starting_structure": "a calculated one from the Alexandria database"}, "values": {"mean_charges_e": {"Rb": 0.83, "Pu": 1.77, "Ge": 1.01, "Se": -0.9}, "mean_basin_volumes_Å3": {"Rb": 28.9, "Pu": 21.8, "Ge": 14.7, "Se": 35.7}}, "ground_state": {"method": "r²SCAN+rVV10", "program": "our DFT code", "energy_above_hull_meV_per_atom": 0, "magnetic_order": "ferromagnetic", "kind_of_order_is_decided_in_this_method": false}, "notes_on_the_results": {"notes": ["The remaining notes are on the crystal's structure and ground state.", "The crystal's relaxation began in space group P2_1/m with 14 atoms in the primitive cell, and didn't keep that symmetry.", "The ground state's moments on plutonium are the spins alone, without the orbital moments that spin–orbit coupling brings. The real moments on plutonium, and their order, may be quite different, or they may vanish.", "The magnetic order is undecided, since an order that lay near or below parallel spins in rougher runs has no final run on this structure."]}, "run_times": {"this_property": ["Our DFT code, r²SCAN+rVV10 single point with Bader charges (28 atoms, 48 k-points, spin-polarised): 15 min on 16 vCPUs (Intel Xeon)."]}}